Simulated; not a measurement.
{"title": "GaCl(g) → GaCl*, on GaAs(001)-c(4×4)β", "sort": "adsorption of a growth species", "process": "epitaxy on GaAs from the vapour, or its doping, pretreatment or contamination", "equation": "GaCl(g) → GaCl*", "surface": "GaAs(001)-c(4×4)β: blocks of three As dimers on a whole layer of As. It is clean. In the equation, * marks a group on the surface.", "molecules": ["gallium monochloride"], "series": [{"series": "adsorption of a growth species, as the reaction changes (crystal: GaAs; face: (001)-c(4×4)β; cover: none)", "what_changes": "the reaction", "here": "GaCl(g) → GaCl*"}, {"series": "adsorption of a growth species, as the crystal changes (reaction: GaCl(g) → GaCl*; face: (001)-c(4×4)β; cover: none)", "what_changes": "the crystal", "here": "GaAs"}, {"series": "adsorption of a growth species, as the face changes (reaction: GaCl(g) → GaCl*; crystal: GaAs; cover: none)", "what_changes": "the face", "here": "(001)-c(4×4)β"}], "method": {"slab": "The slab has 8 atomic layers, and was built at the bulk's r²SCAN+rVV10 lattice constants. Its lowest two layers are held, as is the underside's ending of H on three dangling bonds in four. The top's reconstruction and cover were chosen, and weren't tested against others. For this record DFT relaxed all but the 28 held atoms of the slab's 74 (Ga₂₄As₃₈H₁₂), in a periodic cell of 11.30 by 11.30 Å at 90° (1.28 nm²) that is 25 Å high.", "dft": "Plane-wave PAW DFT in our DFT code, with a cutoff of 510 eV (around which the plane waves fade out), a 2×2 mesh of k-points shifted from Γ by 0.5 and 0.5 of a step, Gaussian smearing of 0.02 eV and a dipole correction. Each gas is one molecule in a box, at the same cutoff. Structures were converged on r²SCAN+rVV10's own forces, to 0.03 eV/Å unless a doubt says otherwise, by our optimiser, in which a learned potential only chooses the next point. Each energy is then a single point with a search for lower electronic states, magnetic ones included. The values in HSE06-D3(BJ), rev-vdW-DF2, RPBE and ωB97M-V are such single points on r²SCAN+rVV10's structures, and not those methods' own minima or saddles. RPBE has no dispersion term, so can put a state that dispersion binds, as it does a large adsorbed molecule, far too high.", "search": "Where a state's sites or forms were searched, that was done with the potential PET-MAD (PET-MAD-S 1.6, learned from r²SCAN without spin), with D3(BJ) added. DFT relaxed the lowest few, and its lowest is given, passing over any that were seen to have split or swapped atoms. A lower form may exist. Further starts, with the atom inside an opened dimer, were built by rule."}, "known_errors": ["This sort of step hasn't been checked against measurements. Where 17 of our saddles' energies from the gas were set against experiments, mostly for small molecules on silicon and metals, r²SCAN+rVV10 was off by 0.38 eV on average (70% of their mean size), and too low in 16. On the same structures the error was 0.30 eV (55%) in rev-vdW-DF2, 0.28 eV (51%) in RPBE.", "On our structures, mostly of non-metals, VASP's single points repeated 133 of r²SCAN+rVV10's barriers to 0.008 eV on average (1% of their mean size), and 159 reaction energies to 0.012 eV (1%). A finer k-mesh moved such values by under 0.01 eV on average (under 1%), and by 0.17 eV at most.", "Energies are electronic ones, extrapolated to no smearing, with no zero-point, thermal or entropy terms and no spin–orbit coupling. They hold for this slab and coverage, and the slab's size wasn't varied for this case."], "doubts": ["Some of these results are doubtful; see the notes after them."], "values": [{"quantity": "adsorption energy", "definition": "The energy with the molecule in the lowest place that was found, less that of the surface and the molecule apart, so it's negative where it binds. No path from the gas was calculated.", "eV": {"r²SCAN+rVV10": -1.33, "HSE06-D3(BJ)": -1.41, "rev-vdW-DF2": -0.85, "RPBE": -0.3}, "agreement": "The slab's 3 methods with dispersion agree on the sign, and span 0.56 eV, or 42% of r²SCAN+rVV10's value. RPBE, without dispersion, has the same sign as r²SCAN+rVV10."}], "states": {"about": "All of these are r²SCAN+rVV10's, unless a key names another method. An atom's number is its place in the cell, and a bonded neighbour is any atom within about 1.3 times the sum of the covalent radii, which at a saddle can be a mere contact. Bader's charges are left out where their basins were doubtful, and on a slab with covalent bonds between like atoms, where their signs can mislead. Löwdin's are on another scale, and are too positive by the electrons that their orbitals miss, as their mean shows. A slab's gap and edges are those of the whole thin slab at its k-points, surface states and underside included, so they aren't the material's own. Those points omit Γ, so they can overstate even the slab's gap, and serve only to compare states. Where a molecule has no bound empty level, its LUMO is a state of its box. The dipole is the whole cell's, and is positive where its positive end is on top.", "each": [{"state": "the surface", "formula": "Ga₂₄As₃₈H₁₂", "forms_relaxed_by_dft": 1, "loewdin_charges_e": {"mean of all atoms": 0.03}, "gap_eV": {"r²SCAN+rVV10": 1.23, "HSE06-D3(BJ)": 1.67}, "band_edges_from_the_vacuum_eV": {"r²SCAN+rVV10": {"highest_filled": -5.29, "lowest_empty": -4.06}, "HSE06-D3(BJ)": {"highest_filled": -5.5, "lowest_empty": -3.84}}, "dipole_e_Å": -0.42}, {"state": "GaCl in the gas", "formula": "GaCl", "bonded_neighbours_Å": {"Ga1": "Cl2 2.20", "Cl2": "Ga1 2.20"}, "loewdin_charges_e": {"Ga1": 0.37, "Cl2": -0.3, "mean of all atoms": 0.04}, "homo_lumo_gap_eV": {"r²SCAN+rVV10": 4.64, "HSE06-D3(BJ)": 5.15}}, {"state": "GaCl on the surface", "formula": "Ga₂₅As₃₈H₁₂Cl", "forms_relaxed_by_dft": 10, "bonded_neighbours_Å": {"Ga75": "Cl76 2.18, As5 2.40, As1 2.40", "Cl76": "Ga75 2.18"}, "loewdin_charges_e": {"Ga75": 0.4, "Cl76": -0.26, "mean of all atoms": 0.03}, "gap_eV": {"r²SCAN+rVV10": 1.17, "HSE06-D3(BJ)": 1.61}, "band_edges_from_the_vacuum_eV": {"r²SCAN+rVV10": {"highest_filled": -5.43, "lowest_empty": -4.26}, "HSE06-D3(BJ)": {"highest_filled": -5.65, "lowest_empty": -4.04}}, "dipole_e_Å": -0.51, "positions_Å": "As1 5.96 0.18 16.85; As5 2.76 -3.03 16.86; Ga75 4.61 -1.67 17.57; Cl76 5.64 -2.70 19.20"}]}, "notes_on_the_results": {"doubts": ["With the molecule on it, the slab's own As1–As5 parted, so the adsorption energy includes that opening."]}, "run_times": ["relaxations with the learned potential PET-MAD and D3(BJ) (76 atoms): 198 s on 8 vCPUs (AMD EPYC).", "r²SCAN+rVV10 relaxation in our DFT code, with the learned potential PET-MAD choosing the steps, 11 runs (74 to 76 atoms): 61 to 531 s each on 16 vCPUs (AMD EPYC, AMD EPYC 9755, AMD EPYC 9R45, Intel Xeon 6975P-C).", "r²SCAN+rVV10 single point in our DFT code, with a search for lower electronic states, 11 runs (74 to 76 atoms): 103 to 1,369 s each on 16 vCPUs (AMD EPYC, Intel Xeon).", "rev-vdW-DF2 single point in our DFT code, with a search for lower electronic states, 2 runs (74 to 76 atoms): 128 to 161 s each on 16 vCPUs (AMD EPYC, Intel Xeon).", "RPBE single point in our DFT code, with a search for lower electronic states, 2 runs (74 to 76 atoms): 141 to 159 s each on 16 vCPUs (Intel Xeon).", "HSE06-D3(BJ) single point in our DFT code, with a search for lower electronic states, 2 runs (74 to 76 atoms): 24 to 27 s each on one H100.", "ωB97M-V single point in our DFT code, with a search for lower electronic states (74 atoms): 62 s on one H100.", "r²SCAN+rVV10 relaxation of a molecule in our DFT code, with the learned potential PET-MAD choosing the steps (2 atoms): 15 s on 8 vCPUs (AMD EPYC).", "r²SCAN+rVV10 single point of a molecule in our DFT code, with a search for lower electronic states (2 atoms): 13 s on 8 vCPUs (AMD EPYC).", "rev-vdW-DF2 single point of a molecule in our DFT code, with a search for lower electronic states (2 atoms): 8 s on 8 vCPUs (AMD EPYC).", "RPBE single point of a molecule in our DFT code, with a search for lower electronic states (2 atoms): 5 s on 8 vCPUs (AMD EPYC).", "HSE06-D3(BJ) single point of a molecule in our DFT code, with a search for lower electronic states (2 atoms): 11 s on 8 vCPUs (AMD EPYC).", "ωB97M-V single point of a molecule in our DFT code, with a search for lower electronic states (2 atoms): 25 s on 8 vCPUs (AMD EPYC)."]}